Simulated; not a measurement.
{"formula": "Ag3TaS4", "space_group": "P-43m", "property": "point defect", "of": {"defect": "interstitial S"}, "method": {"name": "r²SCAN+rVV10 supercell at one k-point, searched from several starting structures in PBEsol, corrected for its size, and set against HSE06's band edges", "program": "VASP 6.6.1, with our DFT code for the band edges and the permittivity, and pydefect 0.10.1 for the correction", "known_error": "This sort of defect wasn't checked systematically, but donors' levels deeper than 0.1 eV were 0.4 eV from measured ones on average, and anion vacancies' 0.6 eV, and localised holes were up to 0.8 eV too deep; formation energies were 0.5 eV off for Schottky and Frenkel pairs, nearly all in halides, and a like calculation of neutral oxygen vacancies was 0.8 eV off."}, "notes": ["Charges from +2 to −2 were calculated, in a supercell of 48 atoms whose images lie 10.4 Å apart. There, at one mean-value k-point, away from Γ, VASP relaxed 17 defect structures with PBEsol, and then, with r²SCAN+rVV10, the best at each charge that the defect held. A relaxation stops, often at its first step in the second functional, once it is predicted to gain under 4 meV more in the first or 8 meV in the second, and that gain is counted. One that runs out of steps may have up to 50 meV left. The size correction (after Kumagai and Oba) uses a static permittivity of 4.9.", "The remaining notes are on the crystal's structure and ground state.", "r²SCAN+rVV10 puts Cu's and Ag's filled d levels too high, so such a compound's gap is typically 0.6 to 1.1 eV too narrow, and can close."], "caution": "Some of these results are doubtful; see the notes after them.", "values": {"host_band_gap_eV": 2.78, "stable_charges": [0, -1, -2], "further_charges_may_be_stable": true, "transition_levels": [{"charges": "0/-1", "above_valence_band_eV": 2.33, "below_conduction_band_eV": 0.44}, {"charges": "-1/-2", "above_valence_band_eV": 2.45, "below_conduction_band_eV": 0.33, "kind": "hole localised at the defect"}], "formation_energy_with_fermi_level_at_valence_band_top_eV": {"0": 1.42, "-1": 3.75, "-2": 6.2}, "formation_energy_with_fermi_level_in_mid_gap_eV": 1.42, "growth_for_these_energies": {"favours_the_defect": "most", "chemical_potentials_from_elements_at_0_K_eV": {"S": -0.08}, "in_equilibrium_with": ["the phases into which the crystal would decompose, in its place", "solid Ag₂S from the Materials Project", "solid AgS₂ (structure by analogy)"]}, "opposite_growth": {"chemical_potentials_from_elements_at_0_K_eV": {"S": -0.32}, "in_equilibrium_with": ["the phases into which the crystal would decompose, in its place", "elemental Ag", "solid Ag₂S from the Materials Project"], "adds_to_formation_energy_eV": 0.24}, "unpaired_electrons": {"0": 0, "-1": 1, "-2": 0}}, "structure": {"cell": {"a": 6.015}, "sites": [["Ag", "3c", 0, 0.5, 0.5], ["Ta", "1b", 0.5, 0.5, 0.5], ["S", "4e", 0.2762, 0.2762, 0.2762]], "relaxed_in": "r²SCAN+rVV10", "starting_structure": "a calculated one, made by putting other elements into a structure from the Materials Project or the Crystallography Open Database and relaxing it with the learned potential PET-OMat"}, "ground_state": {"method": "r²SCAN+rVV10", "program": "our DFT code", "energy_above_hull_meV_per_atom": 34, "magnetic_order": "none"}, "notes_on_the_results": {"notes": ["Aligned by the mean electrostatic potential, HSE06's valence-band top lies 0.41 eV below r²SCAN+rVV10's, and its conduction-band bottom 0.36 eV above r²SCAN+rVV10's, whose gap is 2.01 eV with the supercell's settings. These values leave out spin–orbit coupling, which narrows the ground state's gap by 0.05 eV. Unless it is said below, a deep level stays put while those edges move, so its depth changes by that edge's shift.", "At the level (−1/−2) the hole is localised on and around one S (one with 3 Ag and 1 Ta neighbours). Its energy is taken from the orbital that it empties, in the distorted cell with that orbital filled, since r²SCAN would spread it out, and moves with the valence-band top from r²SCAN to HSE06. In our tests holes that spread this far over their neighbours came out 0.2 to 0.3 eV too deep in a cell of the usual size. It isn't known whether the defect can turn positive.", "At a charge of −2, it has 3 Ag at 2.56 to 2.60 Å and 1 Ta at 2.56 Å. At a charge of 0, it has 1 S at 2.05 Å and 1 Ag at 2.41 Å, and one S atom has moved 0.9 Å away from it. At a charge of −1 the defect has the localised hole. 35% of its orbital is on one S, with 24% in all on two Ag nearby. The S's 3 bonds to Ag, of 2.56 to 2.60 Å, change by between −0.04 and +0.06 Å, and its bond to Ta, of 2.56 Å, lengthens by 0.15 Å.", "These energies put the crystal 34 meV per atom above its competing phases of other formulas, so it is taken as level with them, which narrows the chemical potentials' range or fixes them. From its element at 0 K, whatever else that would form, it costs 0.08 eV less.", "The following capture's numbers are only for information, and aren't settled, since the carrier is loosely trapped, and in GaN such a one's emission came out 0.8 eV too low. At a charge of −1 the defect can capture an electron from the conduction-band bottom, which frees 0.33 eV. The atoms then move, by 3.8 amu^½ Å in mass-weighted distance, and give 0.20 eV to phonons, so the emission peaks at 0.13 eV. Of that relaxation, 0.03 eV is the correction for the cell's size, mostly for the ions' polarisation beyond it. The motion and its forces are only those within the cell. By the forces that set off that motion, the phonons' mean energy is 27 meV, and so the Huang–Rhys factor is 7.4. That makes the band 0.17 eV wide at half its height in the cold, and 0.25 eV at 300 K. The two states' parabolas cross 0.02 eV up, which is the classical barrier to capture without light. Any error in HSE06's gap passes into these energies.", "This method gives each carrier all of its band edge's move from r²SCAN to HSE06, or none of it, though a carrier may really take a part. Carriers that several atoms near the defect share are given none, which may leave the calculated state too low at a charge of +2 and +1. So the energy at a charge of +2 or +1 turns on that, and isn't settled.", "These numbers aren't settled, and are only for information. With the Fermi level at the valence-band top, the formation energy came out at 1.67 eV at a charge of +2 and 1.63 eV at +1.", "The charge −1 is stable by only 0.06 eV, which is within this method's error, so it may not be stable at all. Only its likeliest places were calculated, so a lower one may have been missed. Only the nearest neighbours are listed, so longer bonds may be left out. HSE06 often makes so wide a gap too narrow, by a few tenths of an eV or, in the widest, by over 2 eV, so levels may lie further from one edge or both than is given, and one just inside the true gap may be missed. The edges' error also passes into the formation energies of charged states, and of those with a shallow or localised carrier."]}, "run_times": {"this_property": ["Our DFT code, r²SCAN single point, 2 runs (8 atoms): 7 s (54 k-points) and 8 s (256 k-points) on 4 vCPUs (AMD EPYC).", "Our DFT code, r²SCAN single point with band energies, 3 runs (8 atoms, 54 k-points): from 7 s (bands at 6 k-points) to 11 s (bands at 4 k-points) on 4 vCPUs, summing to 26 s.", "Our DFT code, HSE06 single point with band energies (8 atoms, 54 k-points, bands at 2 k-points): 42 s on 16 vCPUs (AMD EPYC).", "Our DFT code, r²SCAN single point with band energies (8 atoms, 5×5×5 k-mesh, bands at 4 k-points): 6 s on 4 vCPUs (AMD EPYC).", "Our DFT code, r²SCAN DFPT Γ-point phonons, permittivity and Born charges with their ground state (8 atoms, 5×5×5 k-mesh, further k-points of its own for the field's response): 24 s on 16 vCPUs (AMD EPYC).", "pydefect, finite-size charge corrections, 23 runs: 2 to 4 s each on 4 vCPUs, summing to 57 s.", "Its runs, timed or not, include those on the perfect crystal, and any on an element, but not those behind its hull of competing phases."]}}